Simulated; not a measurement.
{"formula": "MgSc2Se4", "space_group": "Fd-3m", "property": "point defect", "of": {"defect": "interstitial Sc"}, "method": {"name": "HSE06 supercell at one k-point, with the atoms held where r²SCAN left them after a search in PBEsol, and corrected for its size", "program": "VASP 6.6.1, with our DFT code for the band gap and the permittivities, and pydefect 0.10.1 for the correction"}, "notes": ["Where Sc has a partly filled d or f shell, its levels are less sure, since its structures and spins come from semilocal functionals, and a hybrid too can misplace such a shell.", "The remaining notes are on the crystal's structure and ground state.", "The gap in r²SCAN is typically 20 to 30% too narrow, by our tests."], "caution": "Some of these results are doubtful; see the notes after them.", "values": {"host_band_gap_eV": 2.03, "stable_charges": [3, 2, 1, 0], "further_charges_may_be_stable": true, "transition_levels": [{"charges": "+3/+2", "above_valence_band_eV": 1.41, "below_conduction_band_eV": 0.62}, {"charges": "+2/+1", "above_valence_band_eV": 1.97, "below_conduction_band_eV": 0.07}, {"charges": "+1/0", "above_valence_band_eV": null, "below_conduction_band_eV": null}]}, "structure": {"origin_choice": 2, "cell": {"a": 11.176}, "sites": [["Mg", "8a", 0.125, 0.125, 0.125], ["Sc", "16d", 0.5, 0.5, 0.5], ["Se", "32e", 0.2575, 0.2575, 0.2575]], "relaxed_in": "r²SCAN", "starting_structure": "a calculated one from the Materials Project"}, "ground_state": {"method": "r²SCAN", "program": "our DFT code", "energy_above_hull_meV_per_atom": 0, "magnetic_order": "none"}, "notes_on_the_results": {"notes": ["Charges from +3 to −1 were calculated, in a supercell of 56 atoms whose images lie 11.2 Å apart. There, at one mean-value k-point, away from Γ, VASP relaxed 19 defect structures with PBEsol, and then, with r²SCAN, the best at each charge that the defect held. A relaxation stops, often at its first step in the second functional, once it is predicted to gain under 4 meV more in the first or 8 meV in the second, and that gain is counted. One that runs out of steps may have up to 50 meV left. The size correction (after Kumagai and Oba) uses a static permittivity of 14.6.", "VASP then ran HSE06 on six of the defect's structures and on the perfect cell, with the atoms held. Those are the states that were stable in r²SCAN or might become so, with any other spin that lay lowest in PBEsol but that neither of the two could hold, and the hybrid hasn't tested any other charge. The valence-band top is the perfect cell's highest level, moved by r²SCAN's step from its k-point to the true top, and the gap of 2.0 eV is HSE06's by our DFT code.", "As the Fermi level rises through the gap, the defect's charge goes from +3 to +2, then +1, then 0. (+3/+2) lies 1.41 eV above the valence-band top and 0.62 eV below the conduction-band bottom. (+2/+1) lies 1.97 eV above the valence-band top and 0.07 eV below the conduction-band bottom. (+1/0) isn't settled: at a charge of 0, a further electron may well be held like the one before it, but this method can't show by how much. It isn't known whether the defect can turn negative.", "Counting from the valence-band top, the study from r²SCAN's energies, in the same gap, has (+3/+2) at 1.28 eV; (+2/+1) at 1.71 eV; (+1/0) at 1.98 eV.", "At a charge of +3, it has 6 Se at 2.59 to 2.97 Å and 1 Mg at 3.09 Å, and one Mg atom has moved 2.0 Å away from it. At a charge of +2, with one unpaired electron and 57% of the atoms' spin on one Sc, it has 6 Se at 2.65 to 2.93 Å and 1 Mg at 3.02 Å, and one Mg atom has moved 2.0 Å away from it. At a charge of +1, with two unpaired electrons and 30% of the atoms' spin on one Sc, it has 6 Se at 2.66 to 2.94 Å and 1 Mg at 3.01 Å, and one Mg atom has moved 2.0 Å away from it.", "These further numbers aren't settled. By HSE06's own states, at +3, +2, +1, 0 and −1, (+1/0) lies 0.21 eV inside the conduction band.", "Each charge's spin was chosen at a k-point that splits degenerate levels, and in PBEsol unless another came close there, so a higher one may be the true one. Only its likeliest places were calculated, so a lower one may have been missed. At a charge of +3, +2 and +1 it has pushed one Mg so far that it may have taken that atom's site, and left that atom as the interstitial. The two may then cost less apart. Only the nearest neighbours are listed, so longer bonds may be left out.", "In r²SCAN another spin lay about as low at a charge of +1 and 0. The hybrid may not have been run with that spin, so such a charge may be more stable than it seems here.", "The remaining notes are on the crystal's structure and ground state.", "Learned potentials relaxed some other structures of this formula and put them higher, and DFT didn't calculate them, so one may still be lower."], "on_the_method": {"known_error": "This sort of defect wasn't checked systematically, but donors' levels deeper than 0.1 eV were 0.3 eV from measured ones on average, and anion vacancies' 0.5 eV."}}, "run_times": {"this_property": ["Our DFT code, r²SCAN single point (14 atoms, 3×3×3 k-mesh): 5 s on 4 vCPUs (AMD EPYC 9R45).", "Our DFT code, HSE06 single point (14 atoms, 3×3×3 k-mesh): 29 s on 16 vCPUs (AMD EPYC).", "Our DFT code, r²SCAN single point with band energies (14 atoms, 4×4×4 k-mesh, bands at 4 k-points): 10 s on 4 vCPUs (AMD EPYC).", "Our DFT code, r²SCAN DFPT Γ-point phonons, permittivity and Born charges with their ground state (14 atoms, 4×4×4 k-mesh, further k-points of its own for the field's response): 1.8 min on 4 vCPUs (AMD EPYC 9R45).", "pydefect, finite-size charge corrections, 31 runs: 2 to 4 s each on 4 vCPUs, summing to 77 s.", "Its runs, timed or not, include those on the perfect crystal, and the semilocal search for the defect's structures."]}}